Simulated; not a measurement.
{"material": "amorphous SiO₂/largely crystalline HfO₂ with an oxide layer of 75% V and 25% Ti", "family": "dipole layers between amorphous silica and largely crystalline hafnia", "design": {"dopant": "V", "codopant": "Ti", "share": 25}, "added_cations_1e14_per_cm2": {"Ti": 1.81, "V": 5.44}, "method": "Learned potentials made this structure. NEP89 quenched the two films, and PET-MAD relaxed them, and then, with every mass set to 25 u, melted the middle of the stack at 5000 K, held it at 3200 K for 4.5 ps, cooled it to 1400 K in 9 ps and then to 100 K, and relaxed it. r²SCAN at 500 eV (PAW, Γ point, dipole correction) then relaxed it for up to 12 steps, towards 0.12 eV/Å. Atoms tagged 0 stayed where the potentials put them, and those tagged 2 moved as one body. The undoped stacks' and crystalline oxides' values were calculated beforehand in the DFT code, with the same PAW files. A threshold shift is the vacuum step of a blank, which is the same stack with a layer of HfO₂, less this stack's.", "check_against_measurements": "This method missed its check: for six elements, differences between mean shifts were 0.32 V off, where 0.25 was allowed and predicting no change gives 0.44. That supports a large change's direction, and not its size. The other quantities are unchecked. Measured with Ti alone, in other stacks: about +0.25 V for 1 nm of its oxide (Maeng et al., Applied Physics Letters 96, 082905, 2010). No measured shift was compared for V.", "limits": "There is no silicon channel, gate metal or fixed charge, and the layer was put at the interface by hand. The potentials have no explicit long-range electrostatics. PET-MAD's energies favour large dipoles more than r²SCAN's do, so it probably exaggerates differences between layers. The slab's free faces can set its gap. The melt's height is fixed by an assumed volume for each oxide, which the added thickness mostly repeats.", "note": "This is one small glass. Its step scatters from glass to glass by 0.6 to 1.2 V, depending on the layer, so only the mean of many is a prediction. A state's shares are as the DFT code divides it among the atoms, and another division would give other shares.", "zero_of_the_shifts": "The blank only adds HfO₂ to HfO₂, which should shift nothing, yet its vacuum step lies 0.26 ± 0.05 V from that of the stack with no layer, for an unknown cause. So the zero of these shifts is unsure by about that much, and those from the blank were mostly more negative than the measured ones. This layer's mean shift is negative from the blank and positive from the stack with no layer, so the calculation doesn't show which way it moves a threshold.", "threshold_shift_of_all_cells_V": {"mean": -0.222, "standard_error": 0.061, "cells": 125, "mean_from_the_stack_with_no_layer": 0.061}, "r2SCAN": {"vacuum_step_hafnia_less_silica_eV": -1.831, "slab_gap_eV": 2.491, "highest_filled_state_shares": {"O": 0.93, "Si": 0.0, "Hf": 0.04, "V": 0.02, "Ti": 0.0}, "lowest_empty_state_shares": {"O": 0.26, "Si": 0.01, "Hf": 0.01, "V": 0.65, "Ti": 0.08}, "threshold_shift_V": -0.172, "largest_force_left_eV_per_angstrom": 0.062, "dopants": {"Ti": {"effective_coordination_number": 4.65, "oxygen_bond_angstrom": 1.881, "share_of_its_oxygens_on_Si": 0.25, "share_of_its_oxygens_on_Hf": 0.25}, "V": {"effective_coordination_number": 3.94, "oxygen_bond_angstrom": 1.718, "share_of_its_oxygens_on_Si": 0.24, "share_of_its_oxygens_on_Hf": 0.6}}, "Si_O_Si_bridges": 41, "oxygens_on_one_Si": 15, "O_O_bonds": 0}, "structure_from_the_learned_potentials": {"cell_angstrom": [10.5, 10.5, 30.0], "elements": "O O Si O Si Si Si O O O O Si O O O O O O O Si O Si O Si O Si Si O O Si O Si O O O O O Si O O Si O Si Si O O Si O O O O Si Si O O O Si O Si O O O O O O O O Si O Si Si O Hf O O Hf O Hf O O Hf O Hf O O O O O Hf Hf O O Hf O O O O Hf O O Hf O O O O O O O Hf Hf O O O O Hf O Hf O Hf Hf O O Hf Hf Hf O O Hf O O Hf O Hf O O O O Hf O Hf O O O O V O O V O V O V O O Ti V O O O O O V Ti O O O O O O O O", "tags": "011100011011011010010101011011011011110001000101111110110001100010011101221111111222212112211211212112111122122121222221122211212222211122112121111111111111111111111111111", "positions_angstrom": [[1.367, 3.552, 9.045], [2.662, 4.09, 11.285], [6.88, 4.857, 9.552], [4.263, 4.14, 13.503], [2.68, 0.043, 7.25], [1.785, 3.06, 7.548], [7.221, 2.867, 5.933], [4.245, 9.216, 13.1], [9.04, 9.784, 10.99], [1.906, 1.447, 7.481], [6.738, 8.672, 11.184], [4.129, 7.845, 12.261], [5.672, 4.278, 8.636], [2.693, 10.406, 15.517], [5.517, 7.016, 12.578], [3.459, 10.0, 8.596], [5.022, 2.812, 11.338], [0.466, 3.497, 6.623], [2.461, 7.602, 8.575], [4.751, 0.048, 20.07], [6.526, 1.433, 5.532], [5.072, 9.634, 14.418], [8.234, 2.994, 7.286], [7.504, 9.962, 10.574], [9.153, 5.465, 6.556], [6.803, 7.084, 11.536], [8.216, 2.2, 13.998], [6.089, 9.77, 6.766], [6.932, 0.923, 11.012], [6.612, 2.475, 11.416], [8.081, 5.749, 8.874], [0.11, 9.435, 10.891], [10.477, 4.978, 10.952], [5.876, 3.805, 6.146], [3.019, 2.55, 15.704], [0.628, 8.062, 11.543], [6.225, 6.0, 10.484], [1.147, 3.82, 10.686], [10.291, 7.312, 7.869], [7.688, 7.738, 7.344], [4.943, 3.433, 7.457], [7.841, 2.298, 17.491], [8.811, 6.591, 7.676], [9.366, 3.856, 6.403], [3.839, 0.305, 6.102], [3.868, 8.282, 10.717], [5.399, 0.698, 6.498], [1.084, 1.066, 14.149], [10.098, 6.688, 19.093], [6.674, 9.25, 14.236], [2.807, 7.036, 12.734], [1.26, 7.516, 12.944], [9.625, 5.685, 12.198], [5.242, 8.067, 8.556], [8.406, 6.729, 11.733], [0.297, 6.239, 13.188], [3.756, 8.474, 9.127], [8.5, 3.417, 5.014], [6.584, 8.789, 7.933], [7.371, 3.573, 10.455], [8.767, 4.79, 13.245], [1.533, 9.385, 6.953], [3.312, 3.668, 7.246], [7.314, 9.8, 8.982], [7.06, 2.687, 12.969], [0.505, 9.265, 9.346], [5.182, 1.82, 7.689], [0.43, 1.375, 12.662], [9.36, 1.496, 13.13], [3.72, 3.248, 12.212], [1.046, 8.33, 8.132], [0.807, 0.125, 11.713], [8.42, 9.657, 23.452], [4.922, 0.592, 24.979], [8.704, 5.2, 16.828], [0.736, 9.791, 15.623], [1.504, 6.719, 21.27], [5.101, 5.592, 19.368], [8.527, 6.973, 21.068], [4.803, 9.475, 21.373], [10.101, 3.011, 20.8], [10.167, 5.525, 23.17], [1.415, 4.406, 23.456], [3.17, 0.269, 23.167], [3.168, 5.516, 23.161], [0.496, 3.223, 16.732], [10.17, 0.274, 23.159], [8.259, 9.527, 21.277], [2.356, 3.623, 17.353], [6.67, 6.992, 24.552], [1.418, 0.591, 24.98], [6.726, 4.28, 19.318], [1.696, 0.119, 19.249], [1.415, 3.033, 24.93], [10.299, 9.401, 19.615], [1.436, 3.787, 21.228], [4.914, 3.034, 24.934], [5.21, 8.754, 17.607], [3.167, 2.99, 22.974], [5.675, 1.417, 20.107], [6.715, 2.907, 20.823], [8.417, 5.845, 24.986], [4.496, 6.996, 18.123], [3.339, 0.966, 20.599], [4.846, 6.881, 20.908], [1.606, 9.387, 21.295], [10.168, 8.248, 22.973], [6.668, 8.246, 22.969], [6.675, 8.116, 20.808], [10.169, 6.995, 24.558], [4.919, 5.843, 24.975], [3.771, 9.878, 18.861], [10.17, 2.998, 22.972], [8.446, 4.3, 21.296], [3.17, 6.99, 24.549], [3.169, 8.242, 22.965], [10.17, 1.741, 24.554], [6.67, 0.273, 23.162], [6.67, 1.739, 24.557], [3.168, 2.967, 20.59], [9.603, 3.875, 19.021], [8.42, 0.591, 24.98], [1.419, 9.656, 23.451], [3.169, 1.739, 24.558], [10.402, 7.854, 20.897], [8.462, 7.099, 14.771], [8.418, 8.286, 24.926], [3.003, 7.905, 20.918], [4.918, 8.284, 24.923], [8.421, 3.033, 24.928], [4.918, 4.402, 23.455], [6.67, 5.521, 23.164], [8.419, 4.408, 23.458], [1.02, 0.046, 17.454], [6.347, 5.31, 14.981], [4.917, 4.002, 21.256], [1.421, 8.285, 24.924], [4.92, 9.656, 23.451], [8.41, 1.742, 20.924], [8.415, 5.564, 19.567], [1.421, 5.844, 24.981], [3.642, 4.241, 18.98], [6.664, 2.994, 22.977], [5.847, 0.412, 17.146], [7.883, 8.619, 15.343], [8.633, 3.306, 15.156], [0.191, 1.228, 20.176], [0.993, 7.04, 18.014], [8.296, 0.185, 18.713], [3.037, 1.262, 14.604], [2.181, 2.243, 18.806], [6.662, 1.648, 16.452], [4.79, 0.753, 14.48], [9.197, 9.681, 15.48], [9.3, 3.503, 17.115], [9.053, 0.154, 20.07], [6.862, 6.808, 19.224], [6.073, 9.439, 19.412], [1.627, 5.541, 17.628], [5.602, 2.996, 16.022], [1.987, 8.025, 19.042], [4.92, 4.324, 15.116], [8.18, 5.267, 14.949], [1.141, 8.592, 14.099], [7.473, 1.124, 15.006], [0.611, 2.618, 11.634], [4.622, 8.824, 15.733], [0.61, 7.922, 16.669], [3.832, 4.958, 16.155], [7.123, 8.382, 16.815], [3.02, 1.955, 12.872]]}, "structure_after_r2SCAN": {"cell_angstrom": [10.5, 10.5, 30.0], "elements": "O O Si O Si Si Si O O O O Si O O O O O O O Si O Si O Si O Si Si O O Si O Si O O O O O Si O O Si O Si Si O O Si O O O O Si Si O O O Si O Si O O O O O O O O Si O Si Si O Hf O O Hf O Hf O O Hf O Hf O O O O O Hf Hf O O Hf O O O O Hf O O Hf O O O O O O O Hf Hf O O O O Hf O Hf O Hf Hf O O Hf Hf Hf O O Hf O O Hf O Hf O O O O Hf O Hf O O O O V O O V O V O V O O Ti V O O O O O V Ti O O O O O O O O", "tags": "011100011011011010010101011011011011110001000101111110110001100010011101221111111222212112211211212112111122122121222221122211212222211122112121111111111111111111111111111", "positions_angstrom": [[1.367, 3.552, 9.045], [2.695, 4.114, 11.239], [6.892, 4.841, 9.541], [4.32, 4.13, 13.407], [2.68, 0.043, 7.25], [1.785, 3.06, 7.548], [7.221, 2.867, 5.933], [4.244, 9.216, 13.037], [9.044, 9.749, 11.002], [1.906, 1.447, 7.481], [6.744, 8.653, 11.16], [4.145, 7.821, 12.237], [5.672, 4.278, 8.636], [2.764, 10.441, 15.386], [5.537, 7.014, 12.571], [3.459, 10.0, 8.596], [5.048, 2.8, 11.246], [0.466, 3.497, 6.623], [2.461, 7.602, 8.575], [4.805, 0.088, 19.91], [6.526, 1.433, 5.532], [5.11, 9.671, 14.312], [8.234, 2.994, 7.286], [7.516, 9.946, 10.569], [9.153, 5.465, 6.556], [6.817, 7.072, 11.522], [8.227, 2.219, 13.926], [6.089, 9.77, 6.766], [6.957, 0.908, 11.009], [6.635, 2.466, 11.364], [8.081, 5.749, 8.874], [0.117, 9.429, 10.884], [10.525, 5.02, 10.914], [5.876, 3.805, 6.146], [3.106, 2.604, 15.572], [0.649, 8.053, 11.516], [6.236, 5.958, 10.503], [1.173, 3.85, 10.662], [10.291, 7.312, 7.869], [7.688, 7.738, 7.344], [4.943, 3.433, 7.457], [7.914, 2.337, 17.438], [8.811, 6.591, 7.676], [9.366, 3.856, 6.403], [3.839, 0.305, 6.102], [3.869, 8.265, 10.705], [5.399, 0.698, 6.498], [1.114, 1.121, 14.084], [10.153, 6.746, 18.917], [6.711, 9.29, 14.09], [2.835, 6.993, 12.71], [1.297, 7.5, 12.903], [9.656, 5.703, 12.153], [5.242, 8.067, 8.556], [8.428, 6.736, 11.703], [0.314, 6.242, 13.173], [3.756, 8.474, 9.127], [8.5, 3.417, 5.014], [6.584, 8.789, 7.933], [7.412, 3.547, 10.408], [8.811, 4.76, 13.163], [1.533, 9.385, 6.953], [3.312, 3.668, 7.246], [7.314, 9.8, 8.982], [7.059, 2.708, 12.92], [0.505, 9.265, 9.346], [5.182, 1.82, 7.689], [0.438, 1.4, 12.607], [9.367, 1.508, 13.063], [3.761, 3.253, 12.125], [1.046, 8.33, 8.132], [0.811, 0.142, 11.671], [8.485, 9.68, 23.278], [4.987, 0.615, 24.805], [8.763, 5.242, 16.709], [0.785, 9.858, 15.482], [1.572, 6.758, 21.099], [5.159, 5.62, 19.211], [8.586, 7.008, 20.897], [4.859, 9.508, 21.208], [10.166, 3.047, 20.636], [10.233, 5.547, 22.996], [1.481, 4.428, 23.282], [3.235, 0.292, 22.993], [3.234, 5.539, 22.987], [0.551, 3.241, 16.584], [10.235, 0.297, 22.985], [8.327, 9.565, 21.103], [2.41, 3.666, 17.205], [6.735, 7.015, 24.378], [1.483, 0.614, 24.806], [6.792, 4.321, 19.142], [1.747, 0.155, 19.096], [1.48, 3.056, 24.756], [10.364, 9.447, 19.461], [1.503, 3.81, 21.055], [4.98, 3.057, 24.76], [5.286, 8.772, 17.49], [3.233, 3.013, 22.8], [5.712, 1.47, 19.942], [6.773, 2.951, 20.644], [8.482, 5.867, 24.812], [4.522, 7.038, 18.002], [3.397, 0.992, 20.457], [4.905, 6.907, 20.757], [1.671, 9.415, 21.128], [10.234, 8.27, 22.799], [6.734, 8.268, 22.795], [6.736, 8.148, 20.644], [10.235, 7.017, 24.384], [4.984, 5.866, 24.801], [3.832, 9.903, 18.71], [10.235, 3.021, 22.798], [8.504, 4.332, 21.126], [3.235, 7.012, 24.375], [3.234, 8.265, 22.791], [10.236, 1.764, 24.38], [6.736, 0.296, 22.988], [6.735, 1.762, 24.383], [3.238, 2.992, 20.42], [9.687, 3.941, 18.876], [8.486, 0.614, 24.806], [1.484, 9.679, 23.277], [3.235, 1.762, 24.384], [10.473, 7.9, 20.723], [8.479, 7.127, 14.634], [8.484, 8.309, 24.751], [3.075, 7.938, 20.747], [4.984, 8.307, 24.749], [8.486, 3.056, 24.754], [4.984, 4.424, 23.281], [6.735, 5.543, 22.99], [8.485, 4.431, 23.283], [1.069, 0.079, 17.31], [6.386, 5.337, 14.891], [4.983, 4.043, 21.085], [1.486, 8.307, 24.75], [4.986, 9.678, 23.277], [8.465, 1.781, 20.727], [8.472, 5.616, 19.395], [1.486, 5.866, 24.807], [3.694, 4.283, 18.822], [6.729, 3.017, 22.802], [5.884, 0.466, 17.057], [7.937, 8.67, 15.18], [8.645, 3.322, 15.08], [0.232, 1.278, 19.976], [1.044, 7.087, 17.845], [8.364, 0.176, 18.529], [3.103, 1.298, 14.486], [2.257, 2.27, 18.647], [6.729, 1.692, 16.39], [4.851, 0.792, 14.353], [9.255, 9.729, 15.276], [9.362, 3.538, 16.999], [9.107, 0.198, 19.899], [6.911, 6.859, 19.051], [6.144, 9.49, 19.274], [1.665, 5.58, 17.461], [5.667, 3.031, 15.936], [2.02, 8.076, 18.879], [4.967, 4.339, 15.02], [8.219, 5.295, 14.853], [1.211, 8.621, 14.012], [7.508, 1.135, 14.943], [0.63, 2.659, 11.613], [4.685, 8.868, 15.635], [0.638, 7.968, 16.51], [3.883, 5.003, 16.05], [7.203, 8.467, 16.667], [3.051, 1.945, 12.752]]}, "run_times": ["melt and quench of 2 cells with the learned potential PET-MAD, 64 runs (171 atoms): 2,806 to 5,474 s each on 4 vCPUs (AMD EPYC, Intel Xeon).", "r²SCAN relaxation, 127 runs (171 atoms): 115 to 875 s each on 16 vCPUs (AMD EPYC, Intel Xeon).", "HSE06 single point, 4 runs (171 atoms): 516 to 1,240 s each on 16 vCPUs (AMD EPYC, Intel Xeon)."]}